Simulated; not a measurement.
{"formula": "ErCrO4", "space_group": "I4_1/a", "property": "band gap", "method": {"name": "HSE06, without phonons or spin–orbit coupling", "program": "our DFT code", "known_error": "In our tests on 44 magnetic insulators of 3d metals, HSE06 missed the measured gap, mostly an edge of absorption, by 0.7 eV on average, and was usually too wide."}, "notes": ["HSE06's band edges were sought on its k-mesh, at points where the ground state's bands lie at or near their edges, and where its own levels pointed to a narrower gap. So a place that symmetry doesn't fix is usually taken from those bands, and is only rough.", "Real 4f levels can lie within the gap, and absorb light below it.", "HSE06 can hold up moments and open a false gap in a compound that is really a metal, as many with one d electron or a mixed valence are.", "Coordinates of k are in the reciprocal axes of the conventional cell.", "The remaining notes are on the crystal's structure and ground state.", "A real form can lie above another if it is made at high pressure or temperature. DFT can also misrank two forms, as r²SCAN puts rutile above anatase, and hcp Co above bcc.", "Er is calculated as trivalent, with its 4f electrons held in the core, so their moment and levels are left out. Its PAW file is pslibrary's, regenerated with an added f projector that was set by agreement with VASP.", "r²SCAN+U can choose the wrong magnetic order, or give one to a crystal that really has none."], "caution": "The crystal's structure or ground state is in some doubt; see the notes after the results.", "values": {"band_gap_eV": 2.18, "gap_type": "indirect", "valence_top_at": "near k = (0.08, 0.47, 0.04)", "conduction_bottom_at": "zone-boundary point k = (0, 0, 1)", "least_direct_gap_eV": 2.63, "least_direct_gap_at": "Γ", "sizes_of_the_largest_moments_within_atomic_spheres_μB": {"Cr": 0.8}}, "structure": {"origin_choice": 2, "cell": {"a": 4.963, "c": 11.11}, "sites": [["Er", "4a", 0, 0.25, 0.125], ["Cr", "4b", 0, 0.25, 0.625], ["O", "16f", 0.1458, 0.0085, 0.297]], "relaxed_in": "r²SCAN+U (U = 1 eV on Cr)", "starting_structure": "a calculated one from the Materials Project"}, "ground_state": {"method": "r²SCAN+U", "program": "our DFT code", "energy_above_hull_meV_per_atom": 10, "band_gap_eV": 0.51, "magnetic_order_without_4f_moments": "antiferromagnetic", "kind_of_order_is_decided_in_this_method": false}, "notes_on_the_results": {"notes": ["The remaining notes are on the crystal's structure and ground state.", "The crystal lies 10 meV per atom above another structure of this formula, one from the Materials Project in space group I4_1/amd.", "The magnetic order is undecided, since the lowest states are too close to rank with confidence.", "The gap depends on the order: in r²SCAN+U and on the same k-points, another state, with a net moment of 1.0 μB per formula unit, has a gap that is 0.31 eV narrower."]}, "run_times": {"this_property": ["Our DFT code, HSE06 single point with band energies (12 atoms, 75 k-points, bands at 5 k-points, spin-polarised): 2.6 min on 16 vCPUs (AMD EPYC)."]}}